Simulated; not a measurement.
{"formula": "Na3O(OH)", "space_group": "Ima2", "property": "effective masses", "method": {"name": "r²SCAN without spin–orbit coupling or phonons, as the bare bands' conductivity masses, averaged over each edge's carriers at 300 K", "program": "The DFT code and BoltzTraP2 26.3.1", "known_error": "We have no test on bands as narrow as its holes', whose masses depend strongly on the functional, and whose real carriers often hop as small polarons, while in our tests the electrons' masses of 12 semiconductors were 8% off HSE06's."}, "notes": ["A carrier's mass is the harmonic mean over directions.", "The distance to the next band is the least at one k-point, among the states within 0.1 eV of the edge.", "Values are capped at 50 mₑ. A heavier mass is only rough, and the interpolation's noise can make it far too light.", "Coordinates of k are in the reciprocal axes of the conventional cell.", "The remaining notes are on the crystal's structure and ground state.", "The gap in r²SCAN is typically 20 to 30% too narrow, by our tests."], "caution": "Some of these results are doubtful; see the notes after them.", "structure": {"cell": {"a": 5.825, "b": 5.538, "c": 10.281}, "sites": [["Na", "4a", 0, 0, 0], ["Na", "4a", 0, 0, 0.2632], ["Na", "4a", 0, 0, 0.5617], ["O", "4b", 0.25, 0.2115, 0.1288], ["O", "4b", 0.25, 0.7192, 0.9018], ["H", "4b", 0.25, 0.6637, 0.3318]], "relaxed_in": "r²SCAN", "starting_structure": "a calculated one from the Alexandria database"}, "values": {"electron_mass_mₑ": 0.44, "electron_masses_by_direction_mₑ": {"along c": 0.43, "along b": 0.43, "along a": 0.45}, "electron_density_of_states_mass_mₑ": 0.43, "effective_density_of_conduction_states_at_300_K_per_cm3": 7e+18, "conduction_bottom_at": "Γ", "distance_to_the_next_conduction_band_eV": 3.62, "hole_mass_mₑ": 5.5, "hole_masses_by_direction_mₑ": {"along a": 2.9, "along b": 5.0, "along c": "over 50"}, "hole_density_of_states_mass_mₑ": 20, "effective_density_of_valence_states_at_300_K_per_cm3": 2.3e+21, "valence_top_at": "near k = (0.43, 0.54, 0)", "distance_to_the_next_valence_band_eV": 0.0}, "ground_state": {"method": "r²SCAN", "program": "dft", "energy_above_hull_meV_per_atom": 60, "magnetic_order": "none"}, "notes_on_the_results": {"notes": ["Holes, whose edge lies at a point near k = (0.43, 0.54, 0): 2.94 mₑ along a, 4.95 along b and 260 along c, with a harmonic mean of 5.49. Their density-of-states mass, with all bands and valleys, is 20.3 mₑ. At the edge's own wavevector, the next band lies 0.03 eV lower. Among the states within 0.1 eV of the edge, that vertical distance falls to zero.", "HSE06 puts the valence top at zone-boundary point k = (0, 0, 1), so the holes' masses may differ from these."]}, "run_times": {"this_property": ["r²SCAN single point with band energies, 3 runs (12 atoms, 72 k-points): from 10 s (bands at 1 k-point) to 17 s (bands at 37 k-points) on 4 vCPUs (Intel Xeon), summing to 42 s.", "r²SCAN single point with band energies, 4 runs (12 atoms, 72 k-points): from 13 s (bands at 261 k-points) to 21 s (bands at 320 k-points) on 16 vCPUs (Intel Xeon), summing to 68 s.", "BoltzTraP2, band interpolation and Boltzmann transport (12 atoms, 6 bands, 606 irreducible k-points): 18 s on 4 vCPUs (Intel Xeon).", "Together these used 22 vCPU-minutes."]}}